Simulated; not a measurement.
{"formula": "Ni2RhSe4", "space_group": "Imma", "property": "relaxed structure and formation energy", "method": {"name": "r²SCAN", "program": "dft", "known_error": "On magnetic metals in our tests, it missed measured formation enthalpies by 0.08 eV per atom and volumes by 2% on average. Its competing phases and elements may have used any of our builds. Put on one zero, their energies agreed within 0.13 meV per atom in nine of ten, but about one magnetic run in fifty ended in another state."}, "notes": ["A learned potential took the relaxation's first steps, and DFT finished it. No distortion of lower symmetry was looked for, except any that an order of spins or orbitals brings, so the crystal may be unstable against one.", "The hull is built from a list of measured and predicted phases of these elements, in the same method. Most of those were relaxed by a learned potential and then loosely by DFT, which in a few left the potential's cell as it was.", "In our tests the cohesive energies of 22 transition metals missed by 0.4 eV per atom on average, and a compound carries its elements' errors in proportion.", "The states at the Fermi level are averaged over about 0.1 eV.", "A label such as Ni1 counts that element's sites, in the structure's order.", "The formation energy is relative to ferromagnetic fcc Ni, fcc Rh and trigonal Se.", "Without a U, r²SCAN can turn an insulating sulfide or selenide with moments into a metal, as r²SCAN did GaV₄S₈ in our tests, though most such metals had no gap in HSE06 either."], "caution": "Some of these results are doubtful; see the notes after them.", "structure": {"cell": {"a": 7.093, "b": 7.154, "c": 10.064}, "sites": [["Ni", "4c", 0.25, 0.25, 0.25], ["Ni", "4e", 0, 0.25, 0.6261], ["Rh", "4a", 0, 0, 0], ["Se", "8h", 0, 0.0166, 0.2461], ["Se", "8i", 0.2393, 0.25, 0.0103]], "relaxed_in": "r²SCAN", "before_relaxation": {"source": "a guess, made by putting other elements into another crystal's structure, and relaxing or resizing it with learned potentials", "space_group": "Imma", "cell": {"a": 7.104, "b": 7.126, "c": 10.066}, "sites": [["Ni", "4c", 0.25, 0.25, 0.25], ["Ni", "4e", 0, 0.25, 0.6268], ["Rh", "4a", 0, 0, 0], ["Se", "8h", 0, 0.0175, 0.246], ["Se", "8i", 0.24, 0.25, 0.01]]}}, "values": {"formation_energy_eV_per_atom": -0.426, "energy_above_hull_meV_per_atom": 0, "cohesive_energy_eV_per_atom": 3.98, "band_gap_eV": 0.0, "states_at_fermi_level_per_eV_per_atom": 0.48, "unenhanced_sommerfeld_coefficient_mJ_per_K2_per_mol_of_atoms": 1.13, "density_g_per_cm3": 6.97, "volume_Å3_per_atom": 18.24, "magnetic_order": "ferrimagnetic", "kind_of_order_is_decided_in_this_method": true, "net_moment_μB_per_formula_unit": 0.17, "dimensions_of_bonding": 3, "is_polar": false, "nearest_neighbours_Å": {"Ni–Se": 2.3, "Rh–Se": 2.47}, "neighbours": {"Ni1": "6 Se (2 at 2.41 and 4 at 2.44 Å) [NiSe₆ octahedron, angles 87 to 93°]", "Ni2": "4 Se at 2.30 Å [NiSe₄ tetrahedron]", "Rh": "6 Se (4 at 2.47 and 2 at 2.48 Å) [RhSe₆ octahedron, angles 86 to 94°]", "Se1": "3 Ni (1 at 2.30 and 2 at 2.44 Å) and 1 Rh at 2.48 Å", "Se2": "2 Ni at 2.30 and 2.41 Å and 2 Rh at 2.47 Å"}, "shortest_distances_of_other_pairs_Å": {"Ni–Ni": 3.55, "Ni–Rh": 3.56, "Rh–Rh": 3.58}, "lowest_mixture_of_other_formulas": [{"formula": "Ni3Se4", "space_group": "Fd-3m", "share_of_atoms": 0.5, "formation_energy_eV_per_atom": -0.368, "structure_is_from": "the Materials Project"}, {"formula": "NiRh2Se4", "space_group": "Fd-3m", "share_of_atoms": 0.5, "formation_energy_eV_per_atom": -0.484, "structure_is_by_analogy": true}], "energy_above_that_mixture_meV_per_atom": 0}, "notes_on_the_results": {"notes": ["Through its 6 Se, Ni1 shares edges with 2 Ni and 4 Rh, and corners with 6 Ni (Ni–Se–Ni 124 to 125°). Through its 4 Se, Ni2 shares corners with 6 Ni (Ni–Se–Ni 124 to 125°) and 6 Rh. Through its 6 Se, Rh shares edges with 4 Ni and 2 Rh, and corners with 6 Ni.", "The NiRh₂Se₄ in the mixture lies 49 meV per atom below a measured form, which is in space group C2/m (COD 1008058).", "Learned potentials relaxed some other structures of this formula and put them higher, and DFT didn't calculate them, so one may still be lower. The nearest is in space group C2/m, and is estimated to lie about 55 meV per atom higher.", "The relaxed crystal is itself among the listed phases, one built by analogy with a form of Ni₂RhS₄.", "DFT often gives a metal weak moments that the real one lacks, so this one's may not be real."]}, "run_times": {"relaxation_and_ground_state": ["The learned potential PET-OMat, first guess at the structure, which DFT may not use (14 atoms): 9 s on 4 vCPUs (AMD EPYC).", "r²SCAN single point (14 atoms, 48 k-points, spin-polarised): 5.6 min on 4 vCPUs (AMD EPYC).", "r²SCAN single point (14 atoms, 5×5×5 k-mesh, spin-polarised, light settings): 3.1 min on 16 vCPUs (AMD EPYC).", "r²SCAN relaxation (14 atoms, 144 k-points, spin-polarised, 5 steps): 32 s on 16 vCPUs (AMD EPYC).", "r²SCAN single point, 5 runs (14 atoms, light settings): from 12 s (5×5×5 k-mesh) to 51 s (5×5×5 k-mesh, spin-polarised) on 4 vCPUs (AMD EPYC), summing to 2.5 min.", "r²SCAN single point, 9 runs (spin-polarised): from 15 s (14 atoms, 5×5×5 k-mesh, light settings) to 2.9 min (28 atoms, 64 k-points, light settings) on 16 vCPUs, summing to 10 min.", "r²SCAN single point with band energies (14 atoms, 7×7×7 k-mesh, bands at 176 k-points, spin-polarised): 43 s on 16 vCPUs (AMD EPYC).", "Together these used 4.4 vCPU-hours."]}}